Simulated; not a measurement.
{"formula": "BaSrZn2O2Se2", "space_group": "P3m1", "property": "electronic permittivity and Born charges", "method": {"name": "HSE06 perturbation theory, with the ions held, on the structure from r²SCAN", "program": "dft", "known_error": "In our tests of HSE06 on 19 crystals without moments, the electronic permittivity was typically 2% from the measured one, and at worst 35% too low."}, "notes": ["The indices and the reflectance, at normal incidence, hold well below the gap and above the vibrations, and the polarisability is by Clausius and Mossotti's relation. A single permittivity is a mean over directions, and the single index and the reflectance follow from the mean electronic permittivity. The principal indices are listed lowest first, and the birefringence is their spread.", "Tensors have x along a and y in the plane of a and b, and a Born tensor is that of the atom at its site's listed position, with a row for each direction of the field. An element's sites are numbered in the structure's order.", "The structure's stability wasn't tested in HSE06.", "The remaining notes are on the crystal's structure and ground state.", "The gap in r²SCAN is typically 20 to 30% too narrow, by our tests."], "caution": "Some of these results are doubtful; see the notes after them.", "structure": {"cell": {"a": 4.091, "c": 12.048}, "sites": [["Ba", "1a", 0, 0, 0], ["Sr", "1b", "1/3", "2/3", 0.4996], ["Zn", "1c", "2/3", "1/3", 0.2891], ["Zn", "1c", "2/3", "1/3", 0.7716], ["O", "1c", "2/3", "1/3", 0.4456], ["O", "1c", "2/3", "1/3", 0.9285], ["Se", "1a", 0, 0, 0.6974], ["Se", "1b", "1/3", "2/3", 0.2145]], "relaxed_in": "r²SCAN", "starting_structure": "a calculated one from the Open Quantum Materials Database"}, "values": {"electronic_permittivity": 4.65, "refractive_index": 2.16, "principal_refractive_indices": [2.009, 2.227, 2.227], "birefringence": 0.218, "reflectance_below_the_gap": 0.134, "electronic_polarisability_Å3_per_formula_unit": 22.9, "electronic_permittivity_tensor": [[4.96, 0, 0], [0, 4.96, 0], [0, 0, 4.04]], "born_charges_e": [{"site": "Ba", "mean": 2.7, "tensor": [[2.73, 0, 0], [0, 2.73, 0], [0, 0, 2.64]]}, {"site": "Sr", "mean": 2.52, "tensor": [[2.45, 0, 0], [0, 2.45, 0], [0, 0, 2.66]]}, {"site": "Zn1", "mean": 2.04, "tensor": [[2.25, 0, 0], [0, 2.25, 0], [0, 0, 1.61]]}, {"site": "Zn2", "mean": 2.08, "tensor": [[2.26, 0, 0], [0, 2.26, 0], [0, 0, 1.72]]}, {"site": "O1", "mean": -2.4, "tensor": [[-2.22, 0, 0], [0, -2.22, 0], [0, 0, -2.76]]}, {"site": "O2", "mean": -2.59, "tensor": [[-2.5, 0, 0], [0, -2.5, 0], [0, 0, -2.75]]}, {"site": "Se1", "mean": -2.17, "tensor": [[-2.49, 0, 0], [0, -2.49, 0], [0, 0, -1.51]]}, {"site": "Se2", "mean": -2.18, "tensor": [[-2.47, 0, 0], [0, -2.47, 0], [0, 0, -1.6]]}]}, "ground_state": {"method": "r²SCAN", "program": "dft", "energy_above_hull_meV_per_atom": 24, "magnetic_order": "none"}, "notes_on_the_results": {"notes": ["Those differ slightly, which adds to the error of any difference between the runs, and can by itself fail a check.", "The field's k-mesh was a little too coarse. So HSE06's response is corrected by two thirds of the change that r²SCAN shows from that mesh to a converged one, since HSE06's electronic permittivity changed by about that share in our tests. Uncorrected, the mean electronic permittivity is 4.60."]}, "run_times": {"this_property": ["HSE06 single point (8 atoms, 36 k-points): 15 s on 16 vCPUs (AMD EPYC).", "HSE06 DFPT permittivity and Born charges with their ground state (8 atoms, 36 k-points): 3.7 min on 16 vCPUs (AMD EPYC).", "r²SCAN DFPT permittivity and Born charges with their ground state (8 atoms, 36 k-points): 54 s on 4 vCPUs (AMD EPYC).", "r²SCAN DFPT permittivity and Born charges with their ground state (8 atoms, 144 k-points, further k-points of its own for the field's response): 32 s on 16 vCPUs (AMD EPYC).", "Together these used 75 vCPU-minutes."]}}